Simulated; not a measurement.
{"formula": "Pr3Mn2Sb3O14", "space_group": "R-3m", "property": "Bader charges", "method": {"name": "r²SCAN+U (U = 1.7 eV on Mn), with Bader's analysis of the density", "program": "our DFT code", "known_error": "In our tests on ten compounds of lanthanides with 4f in the core, our DFT code's charge on the lanthanide was 0.03 to 0.08 e higher than VASP's, and no other element's differed by more."}, "notes": ["Sites are numbered by element in the order of the structure's list, and are given only where an element's atoms differ by 0.05 e or more.", "A Bader charge is not an oxidation state: in a salt it's usually smaller, and in an alloy it also counts how the atoms share the space.", "Our own script averages the atoms' charges, and gives any maximum of the density on a bond between two like atoms of a non-metal or metalloid to those atoms.", "The values leave out spin–orbit coupling.", "The remaining notes are on the crystal's structure and ground state.", "Pr is calculated as trivalent, with its 4f electrons held in the core, so their moment and levels are left out. Its PAW file is pslibrary's, regenerated with an added f projector that was set by agreement with VASP.", "Pr's filled 4f level can really lie above the anions' bands, and narrow the gap greatly.", "In our tests on oxides of divalent Mn or Ni, the gap in r²SCAN with a U was mostly too narrow, by up to 1.8 eV.", "The ground state's values with spin–orbit coupling are our DFT code's without it, plus the changes that VASP finds in r²SCAN+U, since our DFT code can't add it with our PAW files that hold 4f electrons in the core.", "r²SCAN+U can choose the wrong magnetic order, or give one to a crystal that really has none."], "caution": "The crystal's structure or ground state is in some doubt; see the notes after the results.", "structure": {"cell": {"a": 7.544, "c": 17.688}, "sites": [["Pr", "9d", 0.5, 0, 0.5], ["Mn", "3a", 0, 0, 0], ["Mn", "3b", 0, 0, 0.5], ["Sb", "9e", 0.5, 0, 0], ["O", "6c", 0, 0, 0.1133], ["O", "18h", 0.1314, 0.8686, 0.686], ["O", "18h", 0.1477, 0.8523, 0.4422]], "relaxed_in": "r²SCAN+U (U = 1.7 eV on Mn)", "starting_structure": "a calculated one from the Materials Project"}, "values": {"mean_charges_e": {"Pr": 2.26, "Mn": 1.55, "Sb": 3.07, "O": -1.36}, "charges_of_unlike_sites_e": {"O1": -1.43, "O2": -1.35, "O3": -1.36}, "mean_basin_volumes_Å3": {"Pr": 16.8, "Mn": 10.8, "Sb": 9.0, "O": 13.7}}, "ground_state": {"method": "r²SCAN+U", "program": "our DFT code", "energy_above_hull_meV_per_atom": 0, "magnetic_order_without_4f_moments": "ferrimagnetic", "kind_of_order_is_decided_in_this_method": false}, "notes_on_the_results": {"notes": ["The remaining notes are on the crystal's structure and ground state.", "The magnetic order is undecided, since the lowest states are too close to rank with confidence."]}, "run_times": {"this_property": ["Our DFT code, r²SCAN+U single point with Bader charges (22 atoms, 6×6×6 k-mesh, spin-polarised): 31 s on 16 vCPUs (AMD EPYC)."]}}